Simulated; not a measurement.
{"formula": "Sr2GaNbO6", "space_group": "I4/m", "property": "point defect", "of": {"defect": "Ga on Sr's site"}, "method": {"name": "HSE06 supercell at one k-point, with the atoms held where r²SCAN left them after a search in PBEsol, and corrected for its size", "program": "VASP 6.6.1, with our DFT code for the band gap and the permittivities, and pydefect 0.10.1 for the correction", "known_error": "This sort of defect wasn't checked systematically, but donors' levels deeper than 0.1 eV were 0.3 eV from measured ones on average, and anion vacancies' 0.5 eV."}, "notes": ["Charges from +1 to −1 were calculated, in a supercell of 60 atoms whose images lie 9.6 Å apart. There, at one mean-value k-point, away from Γ, VASP relaxed twelve defect structures with PBEsol, and then, with r²SCAN, the best at each charge that the defect held. A relaxation stops, often at its first step in the second functional, once it is predicted to gain under 4 meV more in the first or 8 meV in the second, and that gain is counted. One that runs out of steps may have up to 50 meV left. The size correction (after Kumagai and Oba) uses a static permittivity of 28 to 31 by axis.", "Only the nearest neighbours are listed, so longer bonds may be left out.", "In such a compound of Nb, HSE06's gap may be too wide as well as too narrow, and the levels' depths err with it.", "The remaining notes are on the crystal's structure and ground state.", "In a wide-gap oxide of Ti, V, Nb, Ta, Mo or W, the gap in r²SCAN is typically 0 to 15% below the measured edge of absorption, by our tests."], "values": {"host_band_gap_eV": 4.96, "stable_charges": [1, -1], "transition_levels": [{"charges": "+1/-1", "above_valence_band_eV": 3.04, "below_conduction_band_eV": 1.91}]}, "structure": {"cell": {"a": 5.562, "c": 7.929}, "sites": [["Sr", "4d", 0, 0.5, 0.25], ["Ga", "2a", 0, 0, 0], ["Nb", "2b", 0, 0, 0.5], ["O", "4e", 0, 0, 0.2501], ["O", "8h", 0.2218, 0.2779, 0]], "relaxed_in": "r²SCAN", "starting_structure": "a calculated one from the Materials Cloud three-dimensional crystals database, as copied in the data set Massive Atomic Diversity"}, "ground_state": {"method": "r²SCAN", "program": "our DFT code", "energy_above_hull_meV_per_atom": 0, "magnetic_order": "none"}, "notes_on_the_results": {"notes": ["VASP then ran HSE06 on three of the defect's structures and on the perfect cell, with the atoms held. Those are the states that were stable in r²SCAN or might become so, and the hybrid hasn't tested any other charge. The valence-band top is the perfect cell's highest level, moved by r²SCAN's step from its k-point to the true top, and the gap of 5.0 eV is HSE06's by our DFT code.", "As the Fermi level rises through the gap, the defect's charge goes from +1 to −1. (+1/−1) lies 3.04 eV above the valence-band top and 1.91 eV below the conduction-band bottom. It takes more than one electron at once (negative U), and there the charge 0 lies 0.30 eV higher.", "Counting from the valence-band top, the study from r²SCAN's energies, in the same gap, has (+1/−1) at 3.04 eV.", "At a charge of +1, it has 6 O at 1.92 to 2.71 Å, where Sr had 12 O at 2.64 to 2.95 Å (of which 6 O are now 3.34 to 3.63 Å away), and lies 0.9 Å off the site, and one O atom has moved 0.7 Å towards the defect's site. At a charge of −1, it has 12 O at 2.67 to 3.02 Å, where Sr had 12 O at 2.64 to 2.95 Å."]}, "run_times": {"this_property": ["Our DFT code, r²SCAN single point (10 atoms, 4×4×4 k-mesh): 7 s on 4 vCPUs (AMD EPYC).", "Our DFT code, HSE06 single point with band energies (10 atoms, 4×4×4 k-mesh, bands at 4 k-points): 27 s on 16 vCPUs (AMD EPYC).", "Our DFT code, r²SCAN single point with band energies (10 atoms, 6×6×6 k-mesh, bands at 4 k-points): 10 s on 4 vCPUs (AMD EPYC).", "Our DFT code, r²SCAN DFPT Γ-point phonons, permittivity and Born charges with their ground state (10 atoms, 4×4×4 k-mesh, further k-points of its own for the field's response): 14 s on 16 vCPUs (AMD EPYC).", "pydefect, finite-size charge corrections, 12 runs: 2 to 3 s each on 4 vCPUs (AMD EPYC), summing to 25 s.", "Its runs, timed or not, include those on the perfect crystal, and the semilocal search for the defect's structures."]}}